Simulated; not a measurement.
{"formula": "RbPaWO6", "space_group": "Imma", "property": "Bader charges", "method": {"name": "r²SCAN, with Bader's analysis of the density", "program": "our DFT code", "known_error": "In our tests on over 100 crystals, our DFT code's and VASP's mean charges of an element differed by 0.01 e in the median, and by about 0.3 e at most, in perchlorates, where our DFT code's match a calculation with all the electrons."}, "notes": ["A Bader charge is not an oxidation state: in a salt it's usually smaller, and in an alloy it also counts how the atoms share the space.", "Our own script averages the atoms' charges, and gives any maximum of the density on a bond between two like atoms of a non-metal or metalloid to those atoms.", "The values leave out spin–orbit coupling.", "The remaining notes are on the crystal's structure and ground state.", "Few compounds of Pa have been made, so a missing competing phase is likelier than usual.", "Where empty 5f levels set the gap, that in r²SCAN can be far narrower than a hybrid functional's, and we haven't tested it against measurement.", "With spin–orbit coupling a gap in r²SCAN is usually too narrow, so it needn't be nearer the real one than the gap without."], "values": {"mean_charges_e": {"Rb": 0.93, "Pa": 3.02, "W": 3.21, "O": -1.19}, "mean_basin_volumes_Å3": {"Rb": 31.5, "Pa": 15.9, "W": 8.6, "O": 16.7}}, "structure": {"cell": {"a": 7.458, "b": 7.901, "c": 10.772}, "sites": [["Rb", "4e", 0, 0.25, 0.5952], ["Pa", "4a", 0, 0, 0], ["W", "4c", 0.25, 0.25, 0.25], ["O", "4e", 0, 0.25, 0.2905], ["O", "4e", 0, 0.25, 0.9228], ["O", "16j", 0.2115, 0.079, 0.128]], "relaxed_in": "r²SCAN", "starting_structure": "a calculated one from the Alexandria database"}, "ground_state": {"method": "r²SCAN", "program": "our DFT code", "energy_above_hull_meV_per_atom": 60, "magnetic_order": "none"}, "run_times": {"this_property": ["Our DFT code, r²SCAN single point with Bader charges (18 atoms, 5×5×5 k-mesh): 41 s on 4 vCPUs (Intel Xeon)."]}}